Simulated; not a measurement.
{"formula": "ErYO2(OH)2", "space_group": "Pm", "property": "band gap", "method": {"name": "HSE06, without phonons or spin–orbit coupling", "program": "our DFT code", "known_error": "In our tests on crystals other than halides to which it gave 4 to 6 eV, HSE06 missed 14 measured band gaps by 0.4 eV on average, nearly always too narrow, and 28 edges of absorption by as much, either way."}, "notes": ["Real 4f levels can lie within the gap, and absorb light below it.", "Coordinates of k are in the reciprocal axes of the conventional cell.", "The remaining notes are on the crystal's structure and ground state.", "Er is calculated as trivalent, with its 4f electrons held in the core, so their moment and levels are left out. Its PAW file is pslibrary's, regenerated with an added f projector that was set by agreement with VASP."], "structure": {"cell": {"a": 4.28, "b": 3.608, "c": 5.923, "beta": 109.04}, "sites": [["Er", "1a", 0, 0, 0], ["Y", "1b", 0.3354, 0.5, 0.6222], ["O", "1a", 0.4149, 0, 0.3697], ["O", "1a", 0.4355, 0, 0.8658], ["O", "1b", 0.9028, 0.5, 0.763], ["O", "1b", 0.9151, 0.5, 0.246], ["H", "1a", 0.6443, 0, 0.3813], ["H", "1b", 0.6824, 0.5, 0.2241]], "relaxed_in": "r²SCAN", "starting_structure": "a calculated one from the Open Quantum Materials Database"}, "values": {"band_gap_eV": 5.74, "gap_type": "indirect", "valence_top_at": "zone-boundary point k = (0, 0, 0.5)", "conduction_bottom_at": "Γ", "least_direct_gap_eV": 5.8, "least_direct_gap_at": "Γ"}, "ground_state": {"method": "r²SCAN", "program": "our DFT code", "energy_above_hull_meV_per_atom": 1, "band_gap_eV": 4.73, "magnetic_order_without_4f_moments": "none"}, "run_times": {"this_property": ["Our DFT code, HSE06 single point with band energies (8 atoms, 75 k-points, bands at 2 k-points): 13 s on 16 vCPUs (AMD EPYC)."]}}